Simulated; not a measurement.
{"formula": "ZrPtGe", "space_group": "F-43m", "property": "band gap", "method": {"name": "HSE06, without phonons or spin–orbit coupling, but for the values that name the coupling", "program": "dft", "known_error": "In our tests on nine compounds of Pd, Pt or Ir without moments, none an oxide, fluoride or chloride, HSE06 missed the measured gap by 0.3 eV on average, either way."}, "notes": ["The change that spin–orbit coupling makes to the gap is from HSE06 made self-consistent with it."], "values": {"band_gap_eV": 1.57, "gap_type": "indirect", "valence_top_at": "Γ", "conduction_bottom_at": "X", "least_direct_gap_eV": 2.46, "least_direct_gap_at": "X", "band_gap_with_spin_orbit_eV": 1.43, "least_direct_gap_with_spin_orbit_eV": 2.42}, "structure": {"cell": {"a": 6.17}, "sites": [["Zr", "4a", 0, 0, 0], ["Pt", "4c", 0.25, 0.25, 0.25], ["Ge", "4b", 0.5, 0.5, 0.5]], "relaxed_in": "r²SCAN", "starting_structure": "a calculated one from the Alexandria database"}, "ground_state": {"method": "r²SCAN", "program": "dft", "energy_above_hull_meV_per_atom": 0, "band_gap_eV": 1.35, "band_gap_with_spin_orbit_eV": 1.19, "magnetic_order": "none"}, "run_times": {"this_property": ["HSE06 single point (3 atoms, 6×6×6 k-mesh): 9 s on 16 vCPUs (AMD EPYC).", "HSE06 single point with band energies (3 atoms, 4×4×4 k-mesh, bands at 1 k-point): 6 s on 16 vCPUs (Intel Xeon).", "HSE06+SOC single point with band energies (3 atoms, 4×4×4 k-mesh, bands at 1 k-point): 18 s on 16 vCPUs (AMD EPYC).", "Together these used 8.8 vCPU-minutes."]}}